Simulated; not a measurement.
{"material": "GaN with Mg on 8.33% of the cation sites and Ti on 8.33% of the cation sites, as a (0001) film at +2% biaxial strain", "series": ["GaN with 4 Mg on cation sites and 4 Ti on cation sites, in a cell of 48 formula units, as a film: the strain changes", "GaN with 4 X on cation sites and 4 Ti on cation sites, in a cell of 48 formula units, as a film at +2% strain: the element X changes", "GaN with 4 Mg on cation sites and 4 X on cation sites, in a cell of 48 formula units, as a film at +2% strain: the element X changes", "GaN with n Mg on cation sites and n Ti on cation sites, in a cell of 48 formula units, as a film at +2% strain: the number n changes"], "method": "Plane-wave PAW DFT in our DFT code, with static nuclei, in a neutral periodic cell of 48 formula units, Ga40Mg4Ti4N48. Structures were searched with the learned potential PET-MAD, which also proposed the steps, and relaxed on r²SCAN+rVV10's forces at the k-point (¼, ¼, ¼). Values in r²SCAN, PBEsol and LDA are each relaxed again in that functional, on its own lattice, and HSE06's are single points on the r²SCAN+rVV10 structures. Energies, gaps and charges are taken on four k-points that include Γ, after a search for lower electronic states, which also tries spin in the main method, and in the others if the gap is narrow. A gap is between the last filled and the first empty level there, a defect's included. The smooth cutoff is centred at 570 eV, or 510 eV in HSE06. The film is a bulk cell with no surfaces, whose plane is held at this strain from the same composition's stress-free wurtzite phase (positive is tensile). Its height is free. The cations are in one fixed quasi-random arrangement. Coordinations are Hoppe's effective ones, with their weighted bond lengths. The layered structure is the wurtzite's own cell, relaxed with each column's mean buckling held at zero, so it needn't be a minimum. Two cells' levels are lined up by the mean electrostatic potential at their N atoms. There is no vibrational, surface or interface energy.", "known_errors": ["The checks against measurements give mean differences, for r²SCAN+rVV10 unless another method is named. Our marks were set beforehand. A value's is in brackets, and changes between compositions or stresses have to be within 50% of their size, with 80% going the right way.", "The lattice constant a, against AlScN and GaScN films: 0.8% off on 13 values (mark 1%); the changes are 31% off; 9 of 9 go the right way. This met our marks.", "The ratio c/a, against AlScN, AlBN, GaScN and ZnMgO films: 0.9% off on 20 values (mark 1.5%); the changes are 33% off; 12 of 12 go the right way. This met our marks.", "The HSE06 gap, against AlScN, AlBN, AlYN and ZnMgO films: 12% off on 13 values (mark 10%); the changes are 39% off; 7 of 8 go the right way. This missed our marks.", "The dopant's share past which rock salt is lower than wurtzite, against where it first appears in films: 33% off on 4 values (mark 25%). This missed our marks. It's 49% against 35 to 40% in AlScN, 37% against 58% in ZnMgO, and 19% against 30% in AlCrN.", "Other dopants weren't checked, nor the effects of vacancies or strain.", "VASP's r²SCAN+rVV10 differs by 1% on 7 energies (of 339 meV per formula unit on average).", "In undoped crystals, on 33 energies (of 350 meV per formula unit on average), the differences from the RPA are 3% for r²SCAN+rVV10, 5% for r²SCAN, 9% for PBEsol, 6% for LDA and 4% for HSE06.", "A doped cell's stress-free phases are searched twice, the second time harder. So a lower form may remain.", "Another quasi-random arrangement of the dopants changed 36 energies between phases by 5% on average, and 27 meV per formula unit at most."], "energy_over_the_wurtzite_phase_meV_per_formula_unit": {"layered hexagonal (held flat)": {"r²SCAN+rVV10": 355.1, "r²SCAN": 359.6, "PBEsol": 335.8, "LDA": 347.9, "HSE06": 365.0, "methods_agree_on_the_sign": "yes"}}, "lowest_of_these": {"r²SCAN+rVV10": "wurtzite", "r²SCAN": "wurtzite", "PBEsol": "wurtzite", "LDA": "wurtzite", "HSE06": "wurtzite"}, "changes": {"from": "GaN with Mg on 8.33% of the cation sites and Ti on 8.33% of the cation sites, as a (0001) film at 0% biaxial strain", "the layered hexagonal (held flat) phase's energy over the wurtzite phase's, in meV per formula unit": {"r²SCAN+rVV10": -100.8, "r²SCAN": -94.7, "PBEsol": -96.2, "LDA": -102.8, "HSE06": -96.1, "methods_agree_on_the_sign": "yes"}, "the wurtzite phase's gap, in eV": {"r²SCAN+rVV10": 0.02, "r²SCAN": 0.02, "PBEsol": 0.0, "LDA": 0.03, "HSE06": 0.02, "methods_agree_on_the_sign": "too close to tell"}, "the wurtzite phase's last filled and first empty levels, in eV": {"HSE06": [0.0, 0.03]}}, "phases": {"wurtzite": {"search": "PET-MAD relaxed 17 starts, of which 17 kept this phase, and r²SCAN+rVV10 refined 1.", "r²SCAN+rVV10": {"a_A": 3.268, "c_A": 5.109, "c_over_a": 1.563, "mean_u": 0.3847, "least_and_most_buckling_of_a_column_A": [0.52, 0.63], "volume_per_cation_site_A3": 23.63, "by_element": {"Ga": {"coordination": 4.0, "bond_A": 1.964, "bader_charge_e": 1.65}, "Mg": {"coordination": 4.0, "bond_A": 2.072, "bader_charge_e": 1.7}, "Ti": {"coordination": 3.9, "bond_A": 1.943, "bader_charge_e": 2.05}, "N": {"coordination": 3.9, "bond_A": 1.969, "bader_charge_e": -1.69}}, "mean_stress_in_the_plane_GPa": 7.5}, "r²SCAN": {"a_A": 3.275, "c_A": 5.122}, "PBEsol": {"a_A": 3.273, "c_A": 5.118}, "LDA": {"a_A": 3.243, "c_A": 5.071}, "gap_eV": {"r²SCAN+rVV10": 2.11, "r²SCAN": 2.12, "PBEsol": 1.8, "LDA": 1.79, "HSE06": 3.0}}, "layered hexagonal (held flat)": {"r²SCAN+rVV10": {"a_A": 3.268, "c_A": 4.749, "c_over_a": 1.453, "mean_u": 0.5, "least_and_most_buckling_of_a_column_A": [0.0, 0.0], "volume_per_cation_site_A3": 21.96, "by_element": {"Ga": {"coordination": 3.3, "bond_A": 1.901, "bader_charge_e": 1.7}, "Mg": {"coordination": 3.7, "bond_A": 2.015, "bader_charge_e": 1.7}, "Ti": {"coordination": 3.9, "bond_A": 1.932, "bader_charge_e": 2.06}, "N": {"coordination": 3.4, "bond_A": 1.911, "bader_charge_e": -1.73}}, "mean_stress_in_the_plane_GPa": -9.4}, "r²SCAN": {"a_A": 3.275, "c_A": 4.782}, "PBEsol": {"a_A": 3.273, "c_A": 4.763}, "LDA": {"a_A": 3.243, "c_A": 4.713}, "gap_eV": {"r²SCAN+rVV10": 1.83, "r²SCAN": 1.82, "PBEsol": 1.54, "LDA": 1.53, "HSE06": 2.75}, "last_filled_and_first_empty_levels'_shifts_from_the_wurtzite_phase_eV": {"HSE06": [0.52, 0.26]}}}, "r²SCAN+rVV10_structure_of_the_wurtzite_phase": {"cell_A": [[9.805, 0.0, 0.0], [0.0, 11.321, 0.0], [0.0, 0.0, 10.217]], "fractional_positions": {"Ga": "0.9994 0.9985 0.9990; 0.1674 0.2480 0.9983; 0.0023 0.1646 0.2512; 0.1645 0.4115 0.2513; 0.0003 0.9988 0.5023; 0.1675 0.2463 0.5031; 0.9991 0.1666 0.7508; 0.1652 0.4139 0.7484; 0.0021 0.5003 0.9966; 0.1664 0.7513 0.9971; 0.0000 0.6676 0.2532; 0.1649 0.9203 0.2528; 0.9992 0.5009 0.5038; 0.1598 0.7555 0.5041; 0.0004 0.6684 0.7499; 0.1666 0.9182 0.7512; 0.3338 0.9984 0.9989; 0.5011 0.2518 0.9985; 0.3332 0.1672 0.2514; 0.4991 0.4106 0.2526; 0.4990 0.2447 0.5045; 0.3353 0.1619 0.7510; 0.3336 0.4992 0.9999; 0.4978 0.7512 0.9941; 0.5032 0.9243 0.2533; 0.5045 0.7562 0.5027; 0.4982 0.9167 0.7512; 0.8319 0.2497 0.9966; 0.6647 0.1634 0.2518; 0.6674 0.9986 0.5037; 0.8334 0.2457 0.5022; 0.6652 0.1669 0.7516; 0.8334 0.4176 0.7506; 0.6637 0.4995 0.9939; 0.8360 0.7517 0.9968; 0.8321 0.9222 0.2527; 0.6691 0.4999 0.5037; 0.8362 0.7528 0.5024; 0.6691 0.6686 0.7490; 0.8354 0.9170 0.7520", "Mg": "0.3327 0.0004 0.4994; 0.5002 0.4144 0.7462; 0.3324 0.6685 0.7491; 0.6670 0.0005 0.9950", "Ti": "0.3317 0.6679 0.2433; 0.3309 0.4988 0.4957; 0.8347 0.4149 0.2466; 0.6685 0.6680 0.2466", "N": "0.9991 0.0009 0.1911; 0.1654 0.2496 0.1903; 0.9999 0.1662 0.4416; 0.1628 0.4163 0.4421; 0.9995 0.0024 0.6925; 0.1659 0.2483 0.6935; 0.9991 0.1671 0.9429; 0.1674 0.4161 0.9420; 0.9998 0.4993 0.1928; 0.1653 0.7495 0.1941; 0.9983 0.6644 0.4419; 0.1575 0.9136 0.4388; 0.0000 0.4996 0.6931; 0.1581 0.7546 0.6911; 0.0010 0.6650 0.9436; 0.1655 0.9165 0.9450; 0.3330 0.0001 0.1932; 0.5010 0.2492 0.1923; 0.3323 0.1760 0.4384; 0.5028 0.4175 0.4444; 0.3317 0.9980 0.6992; 0.4995 0.2407 0.6908; 0.3336 0.1669 0.9443; 0.4977 0.4191 0.9501; 0.3316 0.4992 0.2010; 0.5014 0.7494 0.1956; 0.3326 0.6684 0.4342; 0.5084 0.9141 0.4401; 0.3227 0.4961 0.6741; 0.5090 0.7520 0.6890; 0.3317 0.6645 0.9555; 0.4925 0.9117 0.9418; 0.6684 0.0012 0.1962; 0.8341 0.2519 0.1938; 0.6678 0.1665 0.4425; 0.8347 0.4153 0.4347; 0.6691 0.9999 0.6952; 0.8340 0.2520 0.6916; 0.6670 0.1764 0.9405; 0.8343 0.4188 0.9450; 0.6674 0.5000 0.1950; 0.8334 0.7500 0.1937; 0.6699 0.6655 0.4334; 0.8343 0.9165 0.4434; 0.6760 0.5048 0.6898; 0.8349 0.7504 0.6916; 0.6675 0.6669 0.9452; 0.8421 0.9118 0.9404"}}, "run_times": ["one phase's search with PET-MAD, and its r²SCAN+rVV10 relaxations in our DFT code, 2 runs (96 atoms): 119 to 224 s each on 8 vCPUs (AMD EPYC).", "one phase's r²SCAN+rVV10 relaxations in our DFT code as a clamped film, with starts and steps from PET-MAD (96 atoms): 110 s on 8 vCPUs (AMD EPYC).", "one route's r²SCAN+rVV10 relaxations and elastic bands in our DFT code, with starts and steps from PET-MAD (96 atoms): 776 s on 8 vCPUs (AMD EPYC 9755).", "r²SCAN+rVV10 single points in our DFT code, with a search for lower electronic states and Bader charges (96 atoms): 637 s on 8 vCPUs (AMD EPYC 9755).", "the phases, bands and saddle relaxed again in r²SCAN, in our DFT code, with steps from PET-MAD (96 atoms): 558 s on 8 vCPUs (AMD EPYC 9755).", "r²SCAN single points in our DFT code, with a search for lower electronic states (96 atoms): 413 s on 8 vCPUs (AMD EPYC 9755).", "the phases, bands and saddle relaxed again in PBEsol, in our DFT code, with steps from PET-MAD (96 atoms): 468 s on 8 vCPUs (AMD EPYC 9755).", "PBEsol single points in our DFT code, with a search for lower electronic states (96 atoms): 83 s on 8 vCPUs (AMD EPYC 9755).", "the phases, bands and saddle relaxed again in LDA, in our DFT code, with steps from PET-MAD (96 atoms): 342 s on 8 vCPUs (AMD EPYC 9755).", "LDA single points in our DFT code, with a search for lower electronic states (96 atoms): 68 s on 8 vCPUs (AMD EPYC 9755).", "HSE06 single points in our DFT code, with a search for lower electronic states (96 atoms): 32 s on one H100."]}